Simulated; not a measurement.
{"formula": "AlTaO4", "space_group": "I4_1md", "property": "point defect", "of": {"defect": "W on Ta's site"}, "method": {"name": "r²SCAN supercell at one k-point, searched from several starting structures in PBEsol, relaxed in VASP, given its energies by single points in our DFT code, corrected for its size, and set against HSE06's band edges", "program": "VASP 6.6.1 for the supercells' structures, with our DFT code for their energies, our DFT code for the band edges and the permittivity, our DFT code for the search for higher spins, and pydefect 0.10.1 for the correction", "known_error": "Twenty donors' levels were 0.15 eV from measured ones on average, but the seven deeper than 0.1 eV were 0.4 off and the worst 1.4; formation energies were 0.5 eV off for Schottky and Frenkel pairs, nearly all in halides, and a like calculation of neutral oxygen vacancies was 0.8 eV off. All those tests but the oxygen vacancies' had VASP's energies for the supercells, and not our DFT code's. For those energies the cells weren't relaxed again in our DFT code, which would usually change the energies only slightly. A capture's relaxation and emission peak are more sensitive to that."}, "notes": ["Charges from +1 to −1 were calculated, in a supercell of 96 atoms whose images lie 10.9 Å apart. There, at one mean-value k-point, away from Γ, VASP relaxed ten defect structures with PBEsol, and then, with r²SCAN, the best at each charge that the defect held. A relaxation stops, often at its first step in the second functional, once it is predicted to gain under 4 meV more in the first or 8 meV in the second, and that gain is counted. One that runs out of steps may have up to 50 meV left. The size correction (after Kumagai and Oba) uses a static permittivity of 18 to 35 by axis.", "Where W has a partly filled d or f shell, its levels are less sure, since r²SCAN misplaces such a shell.", "Spin–orbit coupling is left out, though it is strong in the 5d shell of W, so any level or spin that involves that shell is less sure.", "The remaining notes are on the crystal's structure and ground state.", "In a wide-gap oxide of Ti, V, Nb, Ta, Mo or W, the gap in r²SCAN is typically 0 to 15% below the measured edge of absorption, by our tests."], "structure": {"cell": {"a": 6.468, "c": 5.914}, "sites": [["Al", "4a", 0, 0, 0], ["Ta", "4a", 0, 0, 0.4895], ["O", "8b", 0, 0.1941, 0.7623], ["O", "8b", 0, 0.1997, 0.2486]], "relaxed_in": "r²SCAN", "starting_structure": "a calculated one from the Alexandria database"}, "values": {"host_band_gap_eV": 4.28, "stable_charges": [1, 0, -1], "transition_levels": [{"charges": "+1/0", "above_valence_band_eV": 2.93, "below_conduction_band_eV": 1.34}, {"charges": "0/-1", "above_valence_band_eV": 3.92, "below_conduction_band_eV": 0.35}], "formation_energy_with_fermi_level_at_valence_band_top_eV": {"+1": -2.35, "0": 0.58, "-1": 4.5}, "formation_energy_with_fermi_level_in_mid_gap_eV": -0.21, "growth_for_these_energies": {"favours_the_defect": "most", "chemical_potentials_from_elements_at_0_K_eV": {"W": 0.0, "Ta": -2.8}, "in_equilibrium_with": ["the phases into which the crystal would decompose, in its place", "elemental W", "solid Ta₂O₅ (structure by analogy)", "solid Ta₁₂WO₃₃ (structure by analogy)"]}, "unpaired_electrons": {"+1": 0, "0": 1, "-1": 2}, "capture_of_a_carrier": {"charge_before": 0, "captures": "hole", "zero_phonon_line_eV": 2.93, "relaxation_energy_eV": 1.03, "mean_phonon_energy_meV": 81, "huang_rhys_factor": null, "classical_barrier_to_nonradiative_capture_eV": null, "emission_peak_if_radiative_eV": 1.9, "emission_width_at_300_K_eV": 0.71}}, "ground_state": {"method": "r²SCAN", "program": "our DFT code", "energy_above_hull_meV_per_atom": 42, "magnetic_order": "none"}, "notes_on_the_results": {"notes": ["Aligned by the mean electrostatic potential, HSE06's valence-band top lies 0.77 eV below r²SCAN's, and its conduction-band bottom 0.31 eV above r²SCAN's, whose gap is 3.19 eV with the supercell's settings. These values leave out spin–orbit coupling, which narrows the ground state's gap by 0.03 eV. Unless it is said below, a deep level stays put while those edges move, so its depth changes by that edge's shift.", "The formation energies and levels are from single points in our DFT code with r²SCAN, at the same k-point, on the structures that VASP relaxed: the perfect cell's and the defect's at charges of +1, 0 and −1. The elements' energies are our DFT code's too, as the chemical potentials are. The structures, the spins, the orbitals that decide which states count and the relaxation that follows a capture are VASP's. So are r²SCAN's own gap and band edges above, and the energy by which the perfect crystal traps a carrier, which therefore compares only roughly with the energies here.", "At a charge of +1, it has 6 O at 1.86 to 1.98 Å, where Ta had 6 O at 1.92 to 2.04 Å. At a charge of 0, with one unpaired electron and 86% of the atoms' spin on one W, it has 6 O at 1.93 to 2.05 Å, where Ta had 6 O at 1.92 to 2.04 Å. At a charge of −1, with two unpaired electrons and 84% of the atoms' spin on one W, it has 6 O at 1.95 to 2.09 Å, where Ta had 6 O at 1.92 to 2.04 Å.", "These energies put the crystal 14 meV per atom above its competing phases of other formulas, which is within the functional's error, so it is taken as level with them, which narrows the chemical potentials' range or fixes them.", "Where a closed shell's last filled and first empty orbitals lay close in energy and were at least partly localised, our DFT code relaxed it in r²SCAN both without spin and as a triplet. For the charge of −1, where they lay 0.42 eV apart, the triplet was then relaxed in VASP too, and there it lies 0.42 eV lower than the closed shell, and so takes its place. No state with opposed spins and no net moment was sought.", "At a charge of 0 the defect can capture a hole from the valence-band top, which frees 2.93 eV. The atoms then move, by 1.6 amu^½ Å in mass-weighted distance, and give 1.03 eV to phonons, so the emission peaks at 1.90 eV. Of that relaxation, 0.39 eV is the correction for the cell's size, mostly for the ions' polarisation beyond it. The motion and its forces are only those within the cell. By the forces that set off that motion, the phonons' mean energy is 81 meV. That makes the band 0.68 eV wide at half its height in the cold, and 0.71 eV at 300 K. The classical barrier to capture and the Huang–Rhys factor are too sensitive to the small forces that were left on the initial structure to be given. Any error in HSE06's gap passes into these energies. Stiff modes rule the phonons' mean energy, so a Huang–Rhys factor made from it would be a lower bound. This isn't the light of a transition within W's own d or f shells, which wasn't calculated. The hole is taken from its band's edge, though by this method it first traps itself in this crystal, by 0.43 eV, which would lower the zero-phonon line by as much. In our tests in GaN, this method's emission peaks were 0.15 to 0.9 eV too low.", "O₂ is taken as no richer than at 1000 K and 1 bar, and all else is at 0 K. With the Fermi level less than 2.35 eV above the valence-band top its energy is below zero, so it would form until it had pushed the Fermi level back.", "By this method, the last electron at a charge of −1 is bound hardly more deeply, if at all, than one that traps itself in the perfect crystal, which gains 0.26 eV with its self-interaction avoided. So it may belong or pass to the host, and that charge may not be stable. Each charge's spin was chosen at a k-point that splits degenerate levels, and in PBEsol unless another came close there or a triplet was run as above, so a higher one may be the true one. Only the nearest neighbours are listed, so longer bonds may be left out. In such a compound of Ta, HSE06's gap may be too wide as well as too narrow, and the levels' depths err with it. The edges' error also passes into the formation energies of charged states, and of those with a shallow or localised carrier.", "The remaining notes are on the crystal's structure and ground state.", "The crystal lies 42 meV per atom above another structure of this formula, a measured one (COD 9004254) in space group Pbcn."]}, "run_times": {"this_property": ["Our DFT code, r²SCAN single point (12 atoms, 72 k-points): 15 s on 4 vCPUs (Intel Xeon).", "Our DFT code, HSE06 single point (12 atoms, 45 k-points): 11 s on 16 vCPUs (AMD EPYC).", "Our DFT code, r²SCAN single point with band energies (12 atoms, 192 k-points, bands at 4 k-points): 7 s on 4 vCPUs (Intel Xeon).", "Our DFT code, r²SCAN DFPT Γ-point phonons, permittivity and Born charges with their ground state (12 atoms, 72 k-points, further k-points of its own for the field's response): 22 s on 16 vCPUs (AMD EPYC).", "pydefect, finite-size charge corrections, 14 runs: 2 to 3 s each on 4 vCPUs (AMD EPYC), summing to 31 s.", "Our DFT code, r²SCAN relaxation of a supercell's atoms, to compare its spins, 2 runs (96 atoms, 1 k-point): 67 s (3 steps) and 5.7 min (spin-polarised, 5 steps) on 4 vCPUs (Intel Xeon).", "Our DFT code, r²SCAN single point, 4 runs (96 atoms, 1 k-point): from 19 s to 2.4 min (spin-polarised) on 4 vCPUs (Intel Xeon), summing to 4.2 min.", "Its runs, timed or not, include those on the perfect crystal, and any on an element, but not those behind its hull of competing phases."]}}